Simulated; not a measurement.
{"step": "CCO* → C2* + O*", "face": "Ni(111)", "about": "Part of a network of reactions for the thermal atomic layer deposition of Ni on itself. The slab was cut from the crystal at rev-vdW-DF2's lattice (a = 3.497 Å), and is 6.1 Å thick, with its lowest 50% of atoms held. It's a magnet in rev-vdW-DF2, with up to 0.7 μB on an atom, and the learned potentials that proposed its structures take no spin. In rev-vdW-DF2's tests of this slab with Cl, CO and an adatom, a finer k-mesh than the energies' moved an energy of adsorption by up to 0.01 eV (0.8%), a wider cell (where the site was the same) by 0.007 eV (0.4%), and more held layers by 0.01 eV (0.6%), where the percentages are of those energies' mean size. r²SCAN+rVV10 makes the clean slab a stronger magnet than rev-vdW-DF2 does (0.81 μB an atom against 0.65), and can stand apart on it: counted from CH₄ and H₂, it puts a C atom 0.48 eV higher, against at most 0.13 on the pure metals without spin.", "method": "Plane-wave PAW DFT in our DFT code. rev-vdW-DF2 made the structures and vibrations, from starts that learned potentials proposed, and r²SCAN+rVV10, optB88-vdW and RPBE are single points on those structures. optB88-vdW is close kin to rev-vdW-DF2, so their agreement shows little, and RPBE has no dispersion, so it binds large fragments too weakly. A star marks what is adsorbed. Each fragment is alone in its cell on a clean face, where a film that grows is crowded and rough. Energies are electronic, with no zero-point energy unless they say so. The slab is Ni64, with its lowest 32 atoms held, in a cell of 0.85 nm² by 22.5 Å, with a dipole correction. Its k-mesh is 2×2 shifted for structures and 3×3 shifted for energies, which are extrapolated from a Gaussian smearing of 0.2 eV. Each energy had a search for lower electronic states. rev-vdW-DF2's also tested for a magnet, and the other methods have spin only where it found one. Wavenumbers are with the slab held still, so by the reduced mass the stretch of a bond to one of its atoms is too low, by up to about half where that atom is much the lighter. Reactants and products are each at their lowest found, and apart, from runs that aren't among those timed here. Atoms count as bonded within 1.22 times the sum of their covalent radii plus 0.1 Å, and hollows of different stacking aren't told apart.", "search": "The learned potential PET-MAD began 18 scans and 40 guesses with the bonds half made, and refined the lowest, which it also tried at 24 other places. Another learned potential climbed from 32 copies of the lowest tops. DFT tried 3 of the lowest paths, and a lower one may exist. Moves between sites and conformers are taken to be faster than the step. One calculator jumped between all these structures, which is the likely cause of any warning on its trajectory's energy.", "known_errors": ["Against 15 barriers of small molecules on Ru, Rh, Ir and NiAl, derived from measurements (three are those of functionals that match molecular beams, one of them RPBE), the mean absolute error was 0.41 eV (46% of the mean size) in rev-vdW-DF2, 0.50 (55%) in r²SCAN+rVV10, 0.35 (39%) in optB88-vdW and 0.16 (18%) in RPBE. On average rev-vdW-DF2 put the 7 from the gas 0.56 eV (77%) too low, the 5 splittings on the surface 0.29 eV (31%) too low and the 3 recombinations 0.28 eV (22%) too high. In rev-vdW-DF2, 29 differences between them of over 0.2 eV (0.87 on average) were 58% off, and 86% had the right sign. So rev-vdW-DF2 missed our pass mark (0.2 eV and 25%, with differences under 50% off and 85% right in sign). RPBE met it. Trends between faces are barely tested. No measured case had a halogen, a precursor or a large ligand, or was on Mo or a silicide.", "No measured case had B, Si, P, a bare cluster or a C–C scission, and the error in an energy of formation grows with each atom.", "A random 162 steps were searched again on PET-MAD alone, about three times as hard and from another seed. In rev-vdW-DF2 its top was over 0.1 eV lower (about 14% of a typical barrier) in 24, and that much higher in 11. Only 10 of the lower ones were converged saddles that lead to the products, and those were at most 0.5 eV lower.", "As a test of the program alone, VASP made r²SCAN+rVV10 single points on the same structures for 1099 steps of smaller fragments without spin. Its barriers differed from our DFT code's by a mean 0.004 eV (0.6% of their mean size), and by at most 0.03."], "outcome": "The top is a saddle that was converged on DFT's forces, with a negative curvature along its mode. DFT relaxations from its two sides gave the structures before and after it. Those could stop at 0.05 eV/Å, so either may be a shelf and no true minimum.", "top_above_the_reactants_eV": {"rev-vdW-DF2": 2.3, "r²SCAN+rVV10": 2.19, "optB88-vdW": 2.36, "RPBE": 2.76, "range": "0.57 eV, 24% of their mean size (0.17 eV without RPBE)"}, "reaction_energy_eV": {"rev-vdW-DF2": 0.54, "r²SCAN+rVV10": 0.28, "optB88-vdW": 0.6, "RPBE": 1.0, "range": "0.72 eV, 119% of their mean size (0.32 eV without RPBE)", "signs": "agree"}, "rates": {"about": "By transition-state theory, at kT/h over the highest in free energy of the top and the two sides, with no tunnelling, diffusion or count of equivalent paths. Where two fragments meet, a constant is per site, and is to be multiplied by both coverages. The adsorbate's atoms vibrate harmonically on a rigid slab, with imaginary modes and those under 50 cm⁻¹ raised to that, which understates the entropy of what is loosely bound.", "°C": [200, 300, 400], "forward": {"rev-vdW-DF2_zero_point_change_to_the_top_eV": -0.09, "rev-vdW-DF2_prefactor_over_the_top_at_300_°C_per_s": "5.2e+11", "log10_rate_constant_per_s": {"rev-vdW-DF2": [-11.8, -7.7, -4.8], "r²SCAN+rVV10": [-10.6, -6.7, -3.9], "optB88-vdW": [-12.4, -8.2, -5.2], "RPBE": [-16.7, -11.7, -8.2], "range": [6.1, 5.0, 4.3], "range_without_RPBE": [1.8, 1.5, 1.3]}}, "backward": {"rev-vdW-DF2_zero_point_change_to_the_top_eV": -0.04, "rev-vdW-DF2_prefactor_over_the_top_at_300_°C_per_s": "1.0e+13", "log10_rate_constant_per_s": {"rev-vdW-DF2": [-5.3, -2.1, 0.2], "r²SCAN+rVV10": [-7.0, -3.5, -1.0], "optB88-vdW": [-5.4, -2.1, 0.2], "RPBE": [-5.4, -2.1, 0.2], "range": [1.7, 1.4, 1.2], "range_without_RPBE": [1.7, 1.4, 1.2]}}}, "in_rev-vdW-DF2": {"apart": {"CCO*": "C to 3 Ni", "C2*": "C to 3 Ni (×2)", "O*": "O to 3 Ni"}, "along_the_path": {"before": {"eV_against_the_top_on_the_structures_mesh": -2.19, "parting_C2–O3_Å": 1.17, "bonded": "C to 3 Ni"}, "top": {"eV_against_the_top_on_the_structures_mesh": 0.0, "parting_C2–O3_Å": 1.77, "bonded": "C to 3 Ni (×2); O to 3 Ni"}, "after": {"eV_against_the_top_on_the_structures_mesh": -1.24, "parting_C2–O3_Å": 2.9, "bonded": "C to 3 Ni (×2); O to 3 Ni"}}, "at_the_top": {"bonds_to_the_slab_Å": {"C1–Ni(s)": [1.87, 1.88, 1.97], "C2–Ni(s)": [1.9, 1.97, 2.35], "O3–Ni(s)": [1.88, 1.93, 2.13]}, "own_bonds_Å": {"C1–C2": 1.38, "C2–O3": 1.77}, "bader_charge_e": -1.33, "bader_charges_e": {"C1": -0.43, "C2": -0.13, "O3": -0.77}, "work_function_eV": {"clean": 5.33, "with_it": 5.64}, "d_band_centre_of_the_bonded_atoms_when_clean_eV": -1.46, "moment_of_the_cell_μB": {"clean": 41.45, "with_it": 40.2}, "largest_move_of_a_slab_atom_Å": 0.21, "wavenumbers_cm-1": "508i 206 329 390 430 451 466 550 1204", "structure_Å": "C1 0.00 0.00 1.22; C2 -1.35 0.27 1.38; O3 -2.29 -1.23 1.32; Ni(s) 1.37 -0.77 0.20; Ni(s) 0.19 1.44 0.03; Ni(s) -1.07 -0.94 -0.15; Ni(s) -2.32 1.36 0.16; Ni(s) -3.63 -0.78 0.08; Ni(s) -2.34 -2.98 0.09"}}, "run_times": ["a search for a fragment's poses with the learned potential PET-MAD (67 atoms): 638 s on 16 vCPUs (Intel Xeon).", "a search for a step's saddles with the learned potential PET-MAD (67 atoms): 1,106 s on 16 vCPUs (Intel Xeon).", "rev-vdW-DF2 search for a saddle and its ends in our DFT code, with the learned potential PET-MAD choosing the steps (67 atoms): 1,174 s on 16 vCPUs (AMD EPYC).", "rev-vdW-DF2 relaxation of a slab in our DFT code (64 atoms): 78 s on 16 vCPUs (AMD EPYC).", "rev-vdW-DF2 single point on a slab in our DFT code, with a search for lower electronic states, 3 runs (64 to 67 atoms): 145 to 494 s each on 16 vCPUs (AMD EPYC, Intel Xeon).", "r²SCAN+rVV10 single point on a slab in our DFT code, with a search for lower electronic states, 2 runs (64 to 67 atoms): 550 to 686 s each on 16 vCPUs (Intel Xeon).", "optB88-vdW single point on a slab in our DFT code, with a search for lower electronic states, 2 runs (64 to 67 atoms): 158 to 422 s each on 16 vCPUs (AMD EPYC, Intel Xeon).", "RPBE single point on a slab in our DFT code, with a search for lower electronic states, 2 runs (64 to 67 atoms): 106 to 316 s each on 16 vCPUs (AMD EPYC, Intel Xeon).", "searches for saddles and their ends with a learned potential, and not DFT (67 atoms): 10 s on one shared H100.", "rev-vdW-DF2 force constants of an adsorbate by finite differences in our DFT code (67 atoms): 856 s on 16 vCPUs (Intel Xeon)."]}